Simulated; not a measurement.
{"property": "formation energy and charge levels of a defect in a 2D semiconductor or insulator", "host": "monolayer HfSe₂ (1T)", "formula": "HfSe2", "defect": "C on a site of Se", "symbol": "C_Se", "series": ["Atoms on a site of Se, in monolayer HfSe₂, with what is put in changing", "Monolayers with C on the site of an anion, with the host changing"], "method": "Plane-wave PAW DFT in our DFT code, on a free-standing monolayer that repeats only in its plane, with no symmetry and no vibrations. r²SCAN+rVV10 made 87 rough relaxations in a cell of 36 sites at one k-point, from different sites, remade bonds, random moves and net spins, and from the lowest neutral shapes among 120 relaxations in the learned potential PET-MAD and in another. r²SCAN+rVV10 relaxed the lowest few at each charge in the main cell of 108 sites at Γ, and HSE06, which has no dispersion here, relaxed the lowest few of those, and each charge's shape at the next. r²SCAN+rVV10 also tried HSE06's lowest. rev-vdW-DF2 relaxed only r²SCAN+rVV10's lowest, or failing that HSE06's. Each of these three functionals has its own lattice, which is held. Forces were brought under 0.025 eV/Å. The charges from −2 to +2 were tried. The screened hybrid is a single point on HSE06's structure. It is r²SCAN with a share of exact exchange that follows the sheet's calculated screening, from 8% at short range to 100% at long range. Spin–orbit coupling is only in the values that name it, which are single points with any moment along the normal. Each listed charge's lowest state in the main cell was tested by our DFT code's search for lower electronic states. A charged cell is corrected to a lone defect by our own form of the dielectric-slab correction (after Komsa and others, Phys. Rev. X 4, 031044), with r²SCAN+rVV10's static polarisabilities and the far atoms' potentials.", "lab_check_and_known_error": "This kind missed its lab check for levels, sites and ionisation energies, and passed it for the type of doping. The levels were measured by tunnelling in Mo and W dichalcogenides on substrates, while these sheets are free, and are themselves uncertain by 0.1 to 0.35 eV. With spin–orbit shifts added, HSE06's one-electron levels missed 21 measured depths by 0.30 eV on average (14% of the gap, against a mark of 10%), mostly by being shallower, and ordered 87% of clearly different pairs rightly. Its charge transition levels missed 12 by 0.29 eV (15%), the screened hybrid's by 0.27 (14%), and both ordered only 55% rightly. HSE06 had the measured type of doping in 24 of 26 cases, and the site, shape or spin in 10 of 14, some of them measured on thicker crystals, and two hosts' ionisation energies missed by 3% on average. Before doubtful measurements were set aside those were 25 of 29, 10 of 15 and, for three hosts, 6%. No formation energy was checked against a measurement. In r²SCAN+rVV10, and mostly in Mo and W dichalcogenides, a cell about twice as large moved formation energies and levels by 0.02 eV on average (under 1% of the mean energy or gap), though a shallow carrier's can move by 0.2. In that functional VASP repeated 49 formation energies to 0.02 eV on average (0.7% of their mean size), and 99 levels to under 0.01 eV (0.3% of the gap). In 59 cases from across this kind, a search with three times the starts found an HSE06 state that was over 0.1 eV lower (4% of a typical gap) at 10 of 195 charges, by up to 0.85 eV, though at none in a Mo or W dichalcogenide.", "definitions": "A defect counts as named while its guests stay near their sites and no other atom leaves its own by most of a bond. Other defects of the same atoms, such as swaps, weren't searched in full. Charge transition levels are thermodynamic, between the lowest shapes and spins found at each charge, and include the weakly screened energy of charging a sheet in vacuum. Of the band gaps, only the screened hybrid's and G₀W₀'s have that energy too, so a level just beyond another method's edge (a negative depth) can be inside a free sheet's gap. The screened hybrid's depths can be a few tenths of an eV too large, as its gap is mostly wider than G₀W₀'s and lacks spin–orbit coupling. A substrate or a dielectric would narrow the gap, and make donors and acceptors shallower. A carrier spreads over the cell if its mean weight on the outer half of the atoms is over 60% of that on all. A charge that is only such a carrier isn't counted, and a method that doesn't hold a charge has no value for its levels. A defect that is positive at mid-gap acts as a donor, and one that is negative as an acceptor, while a neutral one may still be a deep trap. There two charges are given where a level lies within 0.1 eV, and a neutral defect's spread carrier counts as given up. The screening length is 2π times the in-plane polarisability. One-electron levels are Kohn–Sham eigenvalues above that method's valence band, aligned by the far atoms with no charge correction. They're among the ten bands on either side of the last filled one, less those that spread over the cell. Without spin or spin–orbit coupling each holds two electrons. HSE06's solid reservoirs have r²SCAN+rVV10's cells, which are scaled to its own minimum unless they hold layers, chains or molecules. In a limit that is rich in one of the host's elements, the monolayer sets the other's, and no further compound is considered. A method in which the monolayer is unstable against its elements has no such limits. Heights count from the bent sheet, and nearest atoms are in Å from the defect's middle, with z along the normal. Moments are Hirshfeld's. A small v is a vacancy.", "notes": ["C_Se(0) is counted, in r²SCAN+rVV10 and the runs that start from it, with a net spin of 2 μB (but nearer 0 with spin–orbit coupling, where it's free) and another shape. There: One C lies 0.77 Å inwards from a site of Se, with 3 Hf at 2.06 Å. Of the host's atoms, these have drawn together: Hf–Hf from 3.75 to 3.33 Å (×3).", "In HSE06 the charge +2 is stable over less than 0.15 eV, which is within the method's error.", "In HSE06 the charge +1 is stable over less than 0.15 eV, which is within the method's error.", "In the screened hybrid the charge -1 is stable over less than 0.15 eV, which is within the method's error."], "host_values": {"lattice_constants_Å": {"HSE06": [3.771], "r²SCAN+rVV10": [3.755], "rev-vdW-DF2": [3.75]}, "bonds_in_HSE06_Å": {"Hf–Se": [2.68]}, "band_gap_eV": {"HSE06": 1.36, "screened hybrid": 2.06, "r²SCAN+rVV10": 0.95, "rev-vdW-DF2": 0.57, "r²SCAN+rVV10 with spin–orbit coupling": 0.78, "G₀W₀ from r²SCAN, on HSE06's structure": 2.03}, "valence_band_from_the_vacuum_eV": {"HSE06": -6.14, "screened hybrid": -6.49, "r²SCAN+rVV10": -5.9, "rev-vdW-DF2": -5.69, "r²SCAN+rVV10 with spin–orbit coupling": -5.71}, "static_screening_length_in_r²SCAN+rVV10_Å": 133.8, "formation_energy_eV_per_formula_unit": {"HSE06": -4.65, "r²SCAN+rVV10": -4.4, "rev-vdW-DF2": -3.82}}, "formation_energy_when_neutral_eV": {"caution": "Some of these results are doubtful; see the notes after them.", "from graphite and solid Se (P3_121)": {"HSE06": 4.73, "r²SCAN+rVV10": 4.47, "rev-vdW-DF2": 3.7}, "on the two limits": "They are lower bounds, since a guest's own compounds with the host's elements may form first, which can raise them by several eV.", "Hf-rich, with C from graphite": {"HSE06": 2.4, "r²SCAN+rVV10": 2.27, "rev-vdW-DF2": 1.79}, "Se-rich, with C from graphite": {"HSE06": 4.73, "r²SCAN+rVV10": 4.47, "rev-vdW-DF2": 3.7}, "notes_on_the_results": {"caution": ["The defect overlaps its images, so this value depends on the cell's size. In r²SCAN+rVV10 it moves by +0.51 eV from Γ to the zone's boundary. In r²SCAN+rVV10 and rev-vdW-DF2 a carrier spreads over the cell, unlike in HSE06. At the charge 0, r²SCAN+rVV10 has another shape or spin than HSE06, and rev-vdW-DF2 starts from that."]}}, "charge_with_the_Fermi_level_at_mid_gap": {"HSE06": "-2", "screened hybrid": "-2", "r²SCAN+rVV10": "-1 or -2", "rev-vdW-DF2": "-1"}, "charges_stable_within_the_gap": {"HSE06": [2, 1, 0, -2], "screened hybrid": [2, 1, 0, -1, -2]}, "charge_transition_levels": [{"transition": "(+2/+1)", "from_the_vacuum_eV": {"HSE06": -6.1, "screened hybrid": -6.25, "r²SCAN+rVV10": -6.22, "r²SCAN+rVV10 with spin–orbit coupling": -6.23}, "above_the_valence_band_eV": {"HSE06": 0.03, "screened hybrid": 0.24, "r²SCAN+rVV10": -0.33, "r²SCAN+rVV10 with spin–orbit coupling": -0.51}, "below_the_conduction_band_eV": {"HSE06": 1.33, "screened hybrid": 1.81, "r²SCAN+rVV10": 1.28, "r²SCAN+rVV10 with spin–orbit coupling": 1.29}}, {"transition": "(+1/0)", "caution": "Some of these results are doubtful; see the notes after them.", "from_the_vacuum_eV": {"HSE06": -6.08, "screened hybrid": -6.09, "r²SCAN+rVV10": -6.25, "r²SCAN+rVV10 with spin–orbit coupling": -6.54}, "above_the_valence_band_eV": {"HSE06": 0.05, "screened hybrid": 0.4, "r²SCAN+rVV10": -0.35, "r²SCAN+rVV10 with spin–orbit coupling": -0.83}, "below_the_conduction_band_eV": {"HSE06": 1.31, "screened hybrid": 1.65, "r²SCAN+rVV10": 1.31, "r²SCAN+rVV10 with spin–orbit coupling": 1.61}, "notes_on_the_results": {"caution": ["The defect overlaps its images, so this value depends on the cell's size. In r²SCAN+rVV10 it moves by +0.39 eV from Γ to the zone's boundary. In r²SCAN+rVV10 and r²SCAN+rVV10 with spin–orbit coupling a carrier spreads over the cell, unlike in HSE06. At the charge 0, r²SCAN+rVV10 has another shape or spin than HSE06, and rev-vdW-DF2 starts from that."]}}, {"transition": "(0/-1)", "caution": "Some of these results are doubtful; see the notes after them.", "from_the_vacuum_eV": {"HSE06": -5.53, "screened hybrid": -5.72, "r²SCAN+rVV10": -5.69, "rev-vdW-DF2": -5.5, "r²SCAN+rVV10 with spin–orbit coupling": -5.53}, "above_the_valence_band_eV": {"HSE06": 0.61, "screened hybrid": 0.77, "r²SCAN+rVV10": 0.21, "rev-vdW-DF2": 0.19, "r²SCAN+rVV10 with spin–orbit coupling": 0.18}, "below_the_conduction_band_eV": {"HSE06": 0.75, "screened hybrid": 1.29, "r²SCAN+rVV10": 0.75, "rev-vdW-DF2": 0.38, "r²SCAN+rVV10 with spin–orbit coupling": 0.6}, "notes_on_the_results": {"caution": ["A carrier spreads over the cell at one of the two charges, so this value depends on the cell's size. In r²SCAN+rVV10 it moves by -0.21 eV from Γ to the zone's boundary. At the charge 0, r²SCAN+rVV10 has another shape or spin than HSE06, and rev-vdW-DF2 starts from that. In HSE06 the charge -1 is never the lowest (negative U)."]}}, {"transition": "(-1/-2)", "caution": "Some of these results are doubtful; see the notes after them.", "from_the_vacuum_eV": {"HSE06": -5.62, "screened hybrid": -5.65, "r²SCAN+rVV10": -5.41, "rev-vdW-DF2": -5.21, "r²SCAN+rVV10 with spin–orbit coupling": -5.24}, "above_the_valence_band_eV": {"HSE06": 0.51, "screened hybrid": 0.84, "r²SCAN+rVV10": 0.49, "rev-vdW-DF2": 0.49, "r²SCAN+rVV10 with spin–orbit coupling": 0.48}, "below_the_conduction_band_eV": {"HSE06": 0.85, "screened hybrid": 1.21, "r²SCAN+rVV10": 0.47, "rev-vdW-DF2": 0.08, "r²SCAN+rVV10 with spin–orbit coupling": 0.31}, "notes_on_the_results": {"caution": ["A carrier spreads over the cell, so this is a shallow, band-like level whose depth is mostly set by the cell's size, above all in the screened hybrid. In r²SCAN+rVV10 it moves by -0.21 eV from Γ to the zone's boundary. In HSE06 the charge -1 is never the lowest (negative U)."]}}, {"transition": "(0/-2)", "caution": "Some of these results are doubtful; see the notes after them.", "from_the_vacuum_eV": {"HSE06": -5.58, "screened hybrid": -5.69, "r²SCAN+rVV10": -5.55, "rev-vdW-DF2": -5.35, "r²SCAN+rVV10 with spin–orbit coupling": -5.39}, "above_the_valence_band_eV": {"HSE06": 0.56, "screened hybrid": 0.81, "r²SCAN+rVV10": 0.35, "rev-vdW-DF2": 0.34, "r²SCAN+rVV10 with spin–orbit coupling": 0.33}, "below_the_conduction_band_eV": {"HSE06": 0.8, "screened hybrid": 1.25, "r²SCAN+rVV10": 0.61, "rev-vdW-DF2": 0.23, "r²SCAN+rVV10 with spin–orbit coupling": 0.45}, "notes_on_the_results": {"caution": ["The defect overlaps its images, so this value depends on the cell's size. In r²SCAN+rVV10 it moves by -0.21 eV from Γ to the zone's boundary. In r²SCAN+rVV10, rev-vdW-DF2 and r²SCAN+rVV10 with spin–orbit coupling a carrier spreads over the cell, unlike in HSE06. At the charge 0, r²SCAN+rVV10 has another shape or spin than HSE06, and rev-vdW-DF2 starts from that."]}}], "agreement_of_the_methods": "HSE06, r²SCAN+rVV10 and rev-vdW-DF2 agree on the sign of the formation energy from the elements, and span 1.03 eV, or 22% of the largest. HSE06, screened hybrid, r²SCAN+rVV10 and rev-vdW-DF2 disagree on its charge at mid-gap, though a level lies close to there. From the vacuum, the 3 functionals' (+2/+1) levels span 0.15 eV, or 11% of HSE06's gap. From the vacuum, the 3 functionals' (+1/0) levels span 0.17 eV, or 12% of HSE06's gap. From the vacuum, the 4 functionals' (0/-1) levels span 0.22 eV, or 16% of HSE06's gap. From the vacuum, the 4 functionals' (-1/-2) levels span 0.44 eV, or 32% of HSE06's gap. From the vacuum, the 4 functionals' (0/-2) levels span 0.34 eV, or 25% of HSE06's gap.", "states": [{"charge": 2, "method": "HSE06", "net_spin_μB": 0, "structure": "One C lies 1.89 Å inwards and 0.49 Å sideways from a site of Se, with 2 Se at 2.08 Å and 3 Hf at 2.17 and 2.50 (×2) Å. The sheet bends by 0.2 Å across the cell.", "Bader_charges_e": ["C -1.20"], "one_electron_levels_in_the_gap_eV": {"HSE06": [], "r²SCAN+rVV10 with spin–orbit coupling": []}, "charge_correction_eV": 1.76, "nearest_atoms": ["C -0.21 0.12 -0.37", "Se 0.04 1.81 -1.56", "Se -1.55 -0.94 -1.55", "Hf -2.00 1.15 0.29", "Hf 0.38 -2.31 -0.35", "Hf 2.19 0.83 -0.35", "Se 2.32 -1.34 -1.90", "Se -1.46 -3.23 1.42", "Se 2.06 2.88 1.41", "Se 2.10 -3.28 1.37", "Se 3.89 -0.17 1.37", "Se -1.68 3.23 1.75", "Se -3.63 -0.16 1.75", "Se -3.65 2.10 -1.43"], "next_states_found": [{"higher_by_eV": {"HSE06": 0.22}, "net_spin_μB": 0, "structure": "One C lies 1.61 Å inwards and 1.19 Å sideways from a site of Se, with 1 Se at 1.90 Å and 2 Hf at 2.19 Å. From it, that site's other neighbours are 1 Hf at 3.67 Å. The sheet bends by 0.1 Å across the cell."}]}, {"charge": 1, "method": "HSE06", "net_spin_μB": 1, "structure": "One C lies 1.52 Å inwards and 0.51 Å sideways from a site of Se, with 1 Se at 1.99 Å and 3 Hf at 2.22 (×2) and 2.48 Å.", "largest_moments_μB": ["C 0.46", "Se 0.11", "Hf 0.07", "Se 0.05", "Se 0.05"], "Bader_charges_e": ["C -1.27"], "one_electron_levels_in_the_gap_eV": {"HSE06": ["0.80: down, empty, 35% on Se, 33% on Hf, 32% on C"], "r²SCAN+rVV10 with spin–orbit coupling": ["0.19: empty"]}, "charge_correction_eV": 0.44, "nearest_atoms": ["C 0.00 0.26 -0.05", "Se 0.00 1.65 -1.47", "Hf -2.16 0.76 -0.10", "Hf 2.16 0.77 -0.10", "Hf 0.00 -2.21 -0.36", "Se 2.09 -1.36 -1.79", "Se -2.09 -1.36 -1.79", "Se 1.78 -3.34 1.36", "Se -1.78 -3.34 1.36", "Se -1.91 2.87 1.53", "Se 1.91 2.87 1.53", "Se 3.83 -0.32 1.52", "Se -3.83 -0.32 1.52", "Hf 0.00 4.11 0.12"], "next_states_found": [{"higher_by_eV": {"HSE06": 0.73}, "net_spin_μB": 1, "structure": "One C lies 1.87 Å inwards and 0.48 Å sideways from a site of Se, with 2 Se at 2.11 Å and 3 Hf at 2.16 and 2.47 (×2) Å. The sheet bends by 0.2 Å across the cell."}]}, {"charge": 0, "method": "HSE06", "net_spin_μB": 0, "structure": "One C lies 1.46 Å inwards and 0.43 Å sideways from a site of Se, with 1 Se at 2.07 Å and 3 Hf at 2.17 (×2) and 2.24 Å. The sheet bends by 0.2 Å across the cell.", "Bader_charges_e": ["C -1.51"], "one_electron_levels_in_the_gap_eV": {"HSE06": [], "r²SCAN+rVV10 with spin–orbit coupling": []}, "nearest_atoms": ["C -0.19 -0.11 0.02", "Se -1.43 -0.82 -1.47", "Hf 0.37 -2.20 -0.04", "Hf -1.72 1.42 -0.04", "Hf 1.73 1.00 -0.37", "Se 2.21 -1.20 -1.82", "Se 0.06 2.51 -1.82", "Se 3.74 0.12 1.32", "Se 1.97 3.18 1.32", "Se -3.51 0.19 1.55", "Se -1.59 -3.13 1.55", "Se -1.66 3.46 1.55", "Se 2.17 -3.16 1.56", "Hf -3.54 -2.05 0.10"], "next_states_found": [{"higher_by_eV": {"HSE06": 0.38}, "net_spin_μB": 2, "structure": "One C lies 0.78 Å inwards from a site of Se, with 3 Hf at 2.06 Å. Of the host's atoms, these have drawn together: Hf–Hf from 3.77 to 3.33 Å (×3)."}]}, {"charge": -1, "method": "HSE06", "net_spin_μB": 1, "structure": "One C lies 0.78 Å inwards from a site of Se, with 3 Hf at 2.06 Å. Of the host's atoms, these have drawn together: Hf–Hf from 3.77 to 3.32 Å and Hf–Hf from 3.77 to 3.33 Å (×2).", "Bader_charges_e": ["C -1.75"], "holes_spread_over_the_cell": 1, "one_electron_levels_in_the_gap_eV": {"HSE06": [], "r²SCAN+rVV10 with spin–orbit coupling": []}, "charge_correction_eV": 0.49, "nearest_atoms": ["C 0.00 0.00 0.72", "Hf 0.00 -1.92 -0.03", "Hf 1.66 0.96 -0.03", "Hf -1.66 0.96 -0.03", "Se -1.96 -1.14 -1.71", "Se 1.96 -1.14 -1.71", "Se 0.00 2.26 -1.71", "Se 3.73 0.00 1.50", "Se 1.87 -3.23 1.50", "Se -3.73 0.00 1.50", "Se -1.87 -3.23 1.50", "Se -1.86 3.23 1.50", "Se 1.86 3.23 1.50"], "next_states_found": [{"higher_by_eV": {"HSE06": 0.07}, "net_spin_μB": 1, "structure": "One C lies 0.80 Å inwards from a site of Se, with 3 Hf at 2.14 Å."}]}, {"charge": -2, "method": "HSE06", "net_spin_μB": 0, "structure": "One C lies 0.78 Å inwards from a site of Se, with 3 Hf at 2.06 Å. Of the host's atoms, these have drawn together: Hf–Hf from 3.77 to 3.32 Å (×3).", "Bader_charges_e": ["C -1.76"], "one_electron_levels_in_the_gap_eV": {"HSE06": [], "r²SCAN+rVV10 with spin–orbit coupling": []}, "charge_correction_eV": 1.79, "nearest_atoms": ["C 0.00 0.00 0.71", "Hf 0.00 -1.92 -0.04", "Hf 1.66 0.96 -0.04", "Hf -1.66 0.96 -0.04", "Se 1.96 -1.13 -1.71", "Se 0.00 2.26 -1.72", "Se -1.96 -1.13 -1.72", "Se -3.73 -0.01 1.49", "Se -1.86 3.23 1.49", "Se 1.86 -3.23 1.50", "Se 3.73 0.00 1.50", "Se 1.86 3.23 1.49", "Se -1.87 -3.23 1.49"]}], "lowest_neutral_shapes_of_the_search": [{"method": "r²SCAN+rVV10, roughly, in the small cell", "above_the_lowest_eV": 0.0, "net_spin_μB": 0, "structure": "One C lies 1.37 Å inwards and 0.42 Å sideways from a site of Se, with 1 Se at 2.13 Å and 3 Hf at 2.15 (×2) and 2.25 Å."}, {"method": "r²SCAN+rVV10, roughly, in the small cell", "above_the_lowest_eV": 0.28, "net_spin_μB": 0, "structure": "One C lies 0.07 Å from the sheet's middle plane, in a hollow, with 1 Se at 2.01 Å and 3 Hf at 2.09 (×2) and 2.27 Å. A site of Se is empty, and around it Hf–Hf is 4.07, 4.18 and 4.20 Å, against 3.75 Å in the perfect sheet."}, {"method": "r²SCAN+rVV10, roughly, in the small cell", "above_the_lowest_eV": 0.41, "net_spin_μB": 2, "structure": "One C lies 0.78 Å inwards from a site of Se, with 3 Hf at 2.14 Å."}], "run_times": ["r²SCAN+rVV10 single point in our DFT code (36 atoms): 17 s on 4 vCPUs (AMD EPYC).", "r²SCAN+rVV10 rough relaxations of the search, up to eight in turn, in our DFT code, 17 runs (36 atoms): 101 to 907 s each on 4 vCPUs (AMD EPYC, Intel Xeon).", "relaxations with a learned potential, and not DFT (36 atoms): 12 s on one shared H100.", "relaxations with the learned potential PET-MAD, and not DFT (36 atoms): 75 s on 16 vCPUs (AMD EPYC).", "r²SCAN+rVV10 single point in our DFT code, 7 runs (108 atoms): 53 to 300 s each on 16 vCPUs (AMD EPYC, Intel Xeon).", "r²SCAN+rVV10 relaxation in our DFT code, 8 runs (108 atoms): 123 to 626 s each on 16 vCPUs (AMD EPYC, Intel Xeon).", "HSE06 single point in our DFT code (108 atoms): 14 s on one H200.", "HSE06 relaxation in our DFT code, 2 runs (108 atoms): 559 to 1,303 s each on 16 vCPUs (AMD EPYC 9755, Intel Xeon).", "HSE06 relaxation in our DFT code, 12 runs (108 atoms): 13 to 41 s each on one H200.", "HSE06 search for a lower electronic state in our DFT code, in which at least one calculation stopped for want of memory (108 atoms): 3,346 s on 16 vCPUs (Intel Xeon).", "HSE06 search for a lower electronic state in our DFT code (108 atoms): 1,238 s on 60 vCPUs (Intel Xeon).", "r²SCAN+rVV10 search for a lower electronic state in our DFT code, 6 runs (108 atoms): 266 to 733 s each on 16 vCPUs (AMD EPYC, Intel Xeon).", "screened hybrid single point in our DFT code (108 atoms): 35 s on one H200.", "screened hybrid single point with a search for a lower electronic state in our DFT code (108 atoms): 1,957 s on 32 vCPUs (AMD EPYC).", "rev-vdW-DF2 single point in our DFT code (108 atoms): 38 s on 16 vCPUs (AMD EPYC).", "rev-vdW-DF2 relaxation with a search for a lower electronic state in our DFT code, 5 runs (108 atoms): 132 to 464 s each on 16 vCPUs (AMD EPYC, Intel Xeon).", "r²SCAN+rVV10 spin–orbit single point in our DFT code (108 atoms): 21 s on one H100.", "r²SCAN+rVV10 spin–orbit single point with a search for a lower electronic state in our DFT code (108 atoms): 747 s on 32 vCPUs (AMD EPYC).", "HSE06 search for a lower electronic state in our DFT code, 4 runs (108 atoms): 47 to 71 s each on one H200.", "screened hybrid single point with a search for a lower electronic state in our DFT code, 4 runs (108 atoms): 61 to 186 s each on one H200.", "r²SCAN+rVV10 spin–orbit single point with a search for a lower electronic state in our DFT code, 4 runs (108 atoms): 27 to 61 s each on one H200."]}